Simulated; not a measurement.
{"material": "P4₂/mnm RuO₂(110) on P4/mmm TiAlN₂(001) [rock salt (100)]", "family": "joints between two conductors", "design": {"substrate": "TiAlN2", "film": "RuO2", "fit": 1}, "method": "One abrupt interface between two stoichiometric slabs in vacuum, at 0 K, with the film strained to the substrate. Indices are on the axes of each space group's standard setting. Each crystal was relaxed beforehand in r²SCAN+rVV10 in VASP. The learned potential PET-MAD ranked its faces and endings, and with D3 chose the arrangement, and but for magnetic metals and some other magnets set the film's thinning and inner displacements and each slab's far face, which DFT holds as they are. r²SCAN+rVV10 in our DFT code (PAW, 480 eV, dipole correction) relaxed up to 6 Å on each side of the interface, and the same atoms of each slab alone, for up to three pairs of endings. The values are those of the pair with the highest work of separation less the cost of its two cuts, which is the potential's less what the bare slabs gain in DFT.", "check_against_measurements": {"summary": "The works were compared with published values for 30 pairs. The 6 pairs of solid elements, whose values rest on estimated surface energies, were 0.27 J/m² off (root mean square), but the 24 of a metal on a carbide, nitride or boride, mostly measured as liquid drops and then raised by 28% (the median by which the solid metals' calculated surface energies exceed their liquids' measured surface tensions), were 1.3 J/m² too high on average, and their differences hardly beat predicting none (1.15 against 1.26 J/m²). The work functions of 41 faces, nearly all of elements, were 0.31 eV off, and 0.11 eV too low on average. Works between other compounds, and the distance, are unchecked. About a fifth of the library was added after this comparison: most of its magnets, ordered alloys and semimetals, every crystal of over 24 atoms, and those with Pr, Nd or a noble gas.", "properties": {"work of separation": {"bar": "missed, with an error in a change of 1.18 J/m², against a bar of 0.45 and 1.44 for predicting no change", "least_change_taken_as_resolved": "1.45 J/m²"}, "contact potential": {"bar": "missed, with an error in a change of 0.41 eV, against a bar of 0.30 and 0.82 for predicting no change", "least_change_taken_as_resolved": "0.45 eV"}}}, "warnings": ["Under this face, TiAlN₂'s ordered cell has planes with unlike shares of Al and Ti, where a random alloy's are alike. So its bare levels and the values belong to this ordering and ending, and needn't be the alloy's.", "TiAlN₂ is a small ordered cell, which stands for a crystal whose mixed atoms are usually disordered.", "Nothing tests how far the two crystals would react in time, or whether this interface could be grown. Other faces, endings or oxygen contents can give very different values."], "caution": "Some of these results are doubtful; see the notes after them.", "substrate": {"formula": "TiAlN2", "space_group": "P4/mmm", "lattice_lengths_A": [2.923, 2.923, 4.207], "face": "(001)", "cells_in_the_ending": 1, "outer_planes_before_relaxing": "AlN, TiN at 2.1 Å", "on_the_relaxed_bare_face": "each element's outermost atom lies at a depth of 0.0 Å for N, 0.1 Å for Al and 2.2 Å for Ti", "bare_work_function_eV": 2.57}, "film": {"formula": "RuO2", "space_group": "P4_2/mnm", "lattice_lengths_A": [4.469, 4.469, 3.11], "face": "(110)", "cells_in_the_ending": 1, "outer_planes_before_relaxing": "O, Ru₂O₂ at 1.2 Å, O at 2.5 Å", "on_the_relaxed_bare_face": "each element's outermost atom lies at a depth of 0.0 Å for O and 1.1 Å for Ru", "note": "The lattice lengths are the unstrained crystal's, and the bare levels the strained film's.", "bare_work_function_eV": 5.5}, "fit": "4 cells of RuO₂(110) on 9 of TiAlN₂(001), with [1-1-2] along [100], in 76.9 Å² and 204 atoms; the film is strained by −0.3% and −1.9% in the plane and +0.4% along its normal", "values": {"work_of_separation_J_per_m2": 3.4, "shortest_distance_across_A": 1.73, "contact_potential_eV": 2.93}, "standard_errors": {"work_of_separation_J_per_m2": 0.04, "contact_potential_eV": 0.46, "shortest_distance_across_A": 0.04}, "definitions": {"work_of_separation_J_per_m2": "The energy to part the interface into two relaxed slabs, with the film still strained.", "shortest_distance_across_A": "The shortest distance between an atom of the substrate and one of the film.", "contact_potential_eV": "The film's work function less the substrate's, on the bare faces that join.", "standard_errors": "Rough allowances for tied endings, a field in a slab, charge in r²SCAN's bands or a semimetal's gap on the k-mesh. They aren't statistical, and leave out the method's own error."}, "search": ["the learned potential PET-MAD, with D3's dispersion, relaxed 32 placings of 2 pairs of endings, and has a work of separation of 2.96 J/m² for this one", "TiAlN₂ ends, before relaxing and in one cell of its face, in AlN, TiN at 2.1 Å", "RuO₂ ends, before relaxing and in one cell of its face, in O, Ru₂O₂ at 1.2 Å, O at 2.5 Å", "TiAlN₂'s indices are on its ordered cell's axes, and its (001) is the (100) face of its parent rock salt"], "other_endings": ["in the same DFT with TiAlN₂ ending in TiN, AlN at 2.1 Å, which ranks 0.09 J/m² behind: contact potential +3.86 eV and work of separation 3.32 J/m², with a bare work function of 1.64 eV for TiAlN₂ and O–Ti nearest across (its joined cell's furthest atom, of Ti, moved 0.70 Å)", "another pair of endings ties with the first, in this ranking or in the potential's alone, so its values could have come first"], "bonding": "shortest distance across 1.73 Å (O–Al, the film's atom first); contacts within 1.17 times their covalent radii and 0.7 Å of both atoms' shortest: O–Al 13.0 per nm² at 1.73–2.03 Å, Ru–N 1.3 per nm² at 2.27 Å, Ru–Al 1.3 per nm² at 2.63 Å", "structure": {"cell_A": [[8.77, 0.0, 0.0], [0.0, 8.77, 0.0], [0.0, 0.0, 38.4]], "symbols": "Ti N Al N Ti N Al N Ti N Al N Ti N Al N Ti N Al N Ti N Al N Ti N Al N Ti N Al N Ti N Al N Ti N Al N Ti N Al N Ti N Al N Ti N Al N Ti N Al N Ti N Al N Ti N Al N Ti N Al N Ti N Al N Ti N Al N Ti N Al N Ti N Al N Ti N Al N Ti N Al N Ti N Al N Ti N Al N Ti N Al N Ti N Al N O Ru Ru O O O O Ru Ru O O O O Ru Ru O O O O Ru Ru O O O O Ru Ru O O O O Ru Ru O O O O Ru Ru O O O O Ru Ru O O O O Ru Ru O O O O Ru Ru O O O O Ru Ru O O O O Ru Ru O O O O Ru Ru O O O O Ru Ru O O O O Ru Ru O O O O Ru Ru O O O", "substrate_atoms": 108, "positions_from_the_learned_potential_A": [[1.46, 1.46, 7.0], [8.76, 8.77, 6.95], [0.0, 0.0, 9.01], [1.46, 1.46, 9.01], [1.46, 1.46, 11.09], [0.0, 0.0, 11.09], [0.0, 0.02, 13.24], [1.46, 1.48, 13.17], [1.55, 1.52, 15.36], [0.03, 0.03, 15.24], [0.14, 0.12, 17.3], [1.47, 1.6, 17.46], [1.46, 4.38, 7.0], [8.76, 2.92, 6.95], [0.0, 2.92, 9.01], [1.46, 4.39, 9.01], [1.46, 4.39, 11.09], [0.0, 2.92, 11.09], [8.76, 2.96, 13.24], [1.45, 4.38, 13.13], [1.42, 4.43, 15.46], [8.76, 2.97, 15.22], [0.13, 2.96, 17.78], [1.23, 4.58, 17.36], [1.46, 7.31, 7.0], [8.76, 5.85, 6.95], [0.0, 5.85, 9.01], [1.46, 7.31, 9.01], [1.46, 7.31, 11.09], [0.0, 5.85, 11.09], [8.75, 5.84, 13.23], [1.44, 7.32, 13.14], [1.5, 7.3, 15.38], [8.73, 5.88, 15.17], [0.55, 6.13, 18.28], [1.44, 7.55, 17.42], [4.38, 1.46, 7.0], [2.92, 8.77, 6.95], [2.92, 0.0, 9.01], [4.38, 1.46, 9.01], [4.39, 1.46, 11.09], [2.92, 0.0, 11.09], [2.93, 8.76, 13.19], [4.38, 1.45, 13.14], [4.44, 1.35, 15.37], [2.93, 8.73, 15.13], [3.28, 8.01, 17.89], [4.4, 0.75, 17.34], [4.38, 4.38, 7.0], [2.92, 2.92, 6.95], [2.92, 2.92, 9.01], [4.38, 4.39, 9.01], [4.39, 4.39, 11.09], [2.92, 2.92, 11.09], [2.91, 2.9, 13.21], [4.38, 4.36, 13.16], [4.38, 4.37, 15.16], [2.96, 2.93, 15.24], [3.2, 2.04, 17.94], [3.94, 3.59, 18.5], [4.38, 7.31, 7.0], [2.92, 5.85, 6.95], [2.92, 5.85, 9.01], [4.38, 7.31, 9.01], [4.39, 7.31, 11.09], [2.92, 5.85, 11.09], [2.88, 5.86, 13.17], [4.38, 7.28, 13.14], [4.39, 7.23, 15.38], [2.89, 5.83, 15.09], [3.01, 5.1, 18.1], [4.23, 6.45, 17.38], [7.3, 1.46, 7.0], [5.84, 8.77, 6.95], [5.85, 0.0, 9.01], [7.31, 1.46, 9.01], [7.31, 1.46, 11.09], [5.85, 0.0, 11.09], [5.86, 8.77, 13.18], [7.34, 1.47, 13.14], [7.31, 1.52, 15.43], [5.87, 8.75, 15.09], [6.23, 0.42, 18.15], [7.59, 1.49, 17.34], [7.3, 4.38, 7.0], [5.84, 2.92, 6.95], [5.85, 2.92, 9.01], [7.31, 4.39, 9.01], [7.31, 4.39, 11.09], [5.85, 2.92, 11.09], [5.89, 2.9, 13.21], [7.3, 4.39, 13.12], [7.22, 4.41, 15.59], [5.82, 2.9, 15.16], [5.79, 3.46, 18.69], [6.76, 4.44, 17.43], [7.3, 7.31, 7.0], [5.84, 5.85, 6.95], [5.85, 5.85, 9.01], [7.31, 7.31, 9.01], [7.31, 7.31, 11.09], [5.85, 5.85, 11.09], [5.89, 5.86, 13.18], [7.33, 7.33, 13.12], [7.29, 7.33, 15.41], [5.85, 5.85, 15.11], [6.06, 6.17, 17.9], [7.24, 7.58, 17.38], [3.94, 3.73, 31.45], [6.14, 1.54, 30.17], [2.85, 2.63, 30.35], [4.21, 1.27, 30.31], [5.88, 8.38, 30.3], [3.95, 3.73, 29.05], [6.14, 1.54, 28.29], [3.94, 3.73, 27.11], [5.04, 0.44, 27.08], [6.39, 7.86, 27.1], [3.69, 1.79, 27.09], [6.14, 1.54, 25.85], [3.95, 3.73, 25.16], [6.13, 1.54, 23.92], [2.86, 2.65, 23.93], [4.2, 1.29, 23.94], [5.88, 8.36, 23.91], [3.97, 3.76, 22.68], [6.09, 1.56, 21.98], [3.91, 3.78, 20.75], [4.92, 0.55, 20.77], [6.32, 8.13, 19.9], [3.6, 1.85, 20.81], [5.97, 1.77, 19.34], [1.75, 1.54, 31.45], [3.95, 8.11, 30.17], [0.66, 0.44, 30.35], [2.02, 7.85, 30.31], [3.69, 6.18, 30.3], [1.76, 1.53, 29.05], [3.94, 8.12, 28.29], [1.75, 1.54, 27.11], [2.85, 7.02, 27.08], [4.2, 5.67, 27.1], [1.5, 8.37, 27.09], [3.95, 8.12, 25.85], [1.75, 1.54, 25.16], [3.94, 8.12, 23.93], [0.65, 0.43, 23.92], [2.0, 7.85, 23.92], [3.69, 6.18, 23.9], [1.76, 1.52, 22.75], [3.94, 8.16, 22.0], [1.66, 1.48, 20.88], [2.84, 7.03, 20.85], [4.29, 5.79, 20.67], [1.38, 8.28, 20.81], [3.64, 8.3, 19.56], [8.33, 8.12, 31.45], [1.76, 5.92, 30.17], [7.23, 7.02, 30.35], [8.59, 5.66, 30.31], [1.49, 3.99, 30.3], [8.33, 8.11, 29.05], [1.75, 5.92, 28.29], [8.33, 8.11, 27.11], [0.66, 4.83, 27.08], [2.0, 3.48, 27.1], [8.08, 6.18, 27.09], [1.75, 5.92, 25.85], [8.33, 8.11, 25.16], [1.74, 5.91, 23.92], [7.22, 7.0, 23.9], [8.58, 5.66, 23.92], [1.5, 3.98, 23.93], [8.28, 8.08, 22.67], [1.71, 5.88, 21.98], [8.2, 8.01, 20.71], [0.69, 4.73, 20.73], [1.99, 3.43, 20.85], [8.23, 6.18, 19.8], [1.97, 5.82, 19.41], [6.13, 5.92, 31.45], [8.33, 3.73, 30.17], [5.04, 4.82, 30.35], [6.4, 3.47, 30.31], [8.07, 1.8, 30.3], [6.14, 5.92, 29.05], [8.33, 3.73, 28.29], [6.14, 5.92, 27.11], [7.23, 2.63, 27.08], [8.58, 1.28, 27.1], [5.88, 3.98, 27.09], [8.33, 3.73, 25.85], [6.14, 5.92, 25.16], [8.33, 3.73, 23.92], [5.06, 4.84, 23.88], [6.39, 3.48, 23.91], [8.07, 1.78, 23.91], [6.17, 5.92, 22.67], [8.32, 3.73, 21.97], [6.24, 6.15, 20.44], [7.27, 2.59, 20.81], [8.5, 1.17, 20.84], [5.98, 4.11, 20.38], [8.52, 3.43, 19.44]], "relaxed_positions_A": [[1.46, 1.46, 7.0], [8.76, 8.77, 6.95], [0.0, 0.0, 9.01], [1.46, 1.46, 9.01], [1.46, 1.46, 11.09], [0.0, 0.0, 11.09], [0.01, 0.02, 13.26], [1.47, 1.47, 13.2], [1.58, 1.52, 15.41], [0.03, 0.03, 15.28], [0.2, 0.14, 17.41], [1.56, 1.56, 17.63], [1.46, 4.38, 7.0], [8.76, 2.92, 6.95], [0.0, 2.92, 9.01], [1.46, 4.39, 9.01], [1.46, 4.39, 11.09], [0.0, 2.92, 11.09], [8.76, 2.96, 13.26], [1.45, 4.38, 13.15], [1.42, 4.43, 15.51], [8.77, 2.96, 15.23], [0.24, 2.92, 17.9], [1.2, 4.55, 17.38], [1.46, 7.31, 7.0], [8.76, 5.85, 6.95], [0.0, 5.85, 9.01], [1.46, 7.31, 9.01], [1.46, 7.31, 11.09], [0.0, 5.85, 11.09], [8.74, 5.84, 13.25], [1.45, 7.33, 13.16], [1.48, 7.3, 15.42], [8.73, 5.88, 15.2], [0.54, 6.11, 18.32], [1.43, 7.51, 17.41], [4.38, 1.46, 7.0], [2.92, 8.77, 6.95], [2.92, 0.0, 9.01], [4.38, 1.46, 9.01], [4.39, 1.46, 11.09], [2.92, 0.0, 11.09], [2.95, 8.77, 13.23], [4.39, 1.45, 13.16], [4.45, 1.35, 15.57], [2.94, 8.74, 15.2], [3.26, 8.0, 17.86], [4.44, 0.75, 17.42], [4.38, 4.38, 7.0], [2.92, 2.92, 6.95], [2.92, 2.92, 9.01], [4.38, 4.39, 9.01], [4.39, 4.39, 11.09], [2.92, 2.92, 11.09], [2.92, 2.9, 13.23], [4.38, 4.36, 13.18], [4.36, 4.36, 15.22], [2.95, 2.92, 15.24], [3.29, 1.94, 18.39], [3.99, 3.64, 18.44], [4.38, 7.31, 7.0], [2.92, 5.85, 6.95], [2.92, 5.85, 9.01], [4.38, 7.31, 9.01], [4.39, 7.31, 11.09], [2.92, 5.85, 11.09], [2.87, 5.85, 13.19], [4.38, 7.29, 13.17], [4.38, 7.2, 15.41], [2.88, 5.82, 15.12], [2.99, 5.1, 18.1], [4.21, 6.46, 17.35], [7.3, 1.46, 7.0], [5.84, 8.77, 6.95], [5.85, 0.0, 9.01], [7.31, 1.46, 9.01], [7.31, 1.46, 11.09], [5.85, 0.0, 11.09], [5.86, 8.78, 13.22], [7.34, 1.47, 13.17], [7.34, 1.54, 15.51], [5.87, 8.77, 15.14], [6.26, 0.43, 18.19], [7.65, 1.52, 17.38], [7.3, 4.38, 7.0], [5.84, 2.92, 6.95], [5.85, 2.92, 9.01], [7.31, 4.39, 9.01], [7.31, 4.39, 11.09], [5.85, 2.92, 11.09], [5.88, 2.9, 13.24], [7.3, 4.38, 13.14], [7.21, 4.44, 15.66], [5.84, 2.9, 15.22], [5.82, 3.49, 18.69], [6.76, 4.52, 17.45], [7.3, 7.31, 7.0], [5.84, 5.85, 6.95], [5.85, 5.85, 9.01], [7.31, 7.31, 9.01], [7.31, 7.31, 11.09], [5.85, 5.85, 11.09], [5.89, 5.86, 13.2], [7.32, 7.33, 13.15], [7.29, 7.35, 15.48], [5.86, 5.85, 15.13], [6.02, 6.2, 17.93], [7.2, 7.6, 17.4], [3.94, 3.68, 31.43], [6.14, 1.49, 30.15], [2.85, 2.58, 30.33], [4.21, 1.22, 30.29], [5.88, 8.33, 30.28], [3.95, 3.68, 29.03], [6.14, 1.49, 28.27], [3.94, 3.68, 27.09], [5.04, 0.39, 27.06], [6.39, 7.81, 27.08], [3.69, 1.74, 27.07], [6.14, 1.49, 25.83], [3.95, 3.68, 25.14], [6.13, 1.49, 23.91], [2.86, 2.59, 23.88], [4.19, 1.24, 23.93], [5.89, 8.31, 23.87], [3.96, 3.69, 22.63], [6.0, 1.58, 21.97], [3.89, 3.83, 20.7], [4.89, 0.53, 20.76], [6.3, 8.11, 19.89], [3.51, 1.82, 20.29], [5.99, 1.79, 19.35], [1.75, 1.49, 31.43], [3.95, 8.06, 30.15], [0.66, 0.39, 30.33], [2.02, 7.8, 30.29], [3.68, 6.13, 30.28], [1.76, 1.48, 29.03], [3.94, 8.07, 28.27], [1.75, 1.49, 27.09], [2.85, 6.97, 27.06], [4.2, 5.62, 27.08], [1.5, 8.32, 27.07], [3.94, 8.07, 25.83], [1.75, 1.49, 25.14], [3.95, 8.07, 23.92], [0.66, 0.38, 23.9], [2.0, 7.81, 23.92], [3.7, 6.12, 23.87], [1.77, 1.47, 22.68], [3.89, 8.19, 21.98], [1.56, 1.48, 20.81], [2.79, 7.04, 20.85], [4.23, 5.8, 20.76], [1.34, 8.28, 20.73], [3.66, 8.21, 19.53], [8.32, 8.07, 31.43], [1.75, 5.87, 30.15], [7.23, 6.97, 30.33], [8.59, 5.61, 30.29], [1.49, 3.94, 30.28], [8.33, 8.06, 29.03], [1.75, 5.87, 28.27], [8.33, 8.06, 27.09], [0.65, 4.78, 27.06], [2.0, 3.43, 27.08], [8.08, 6.13, 27.07], [1.75, 5.87, 25.83], [8.33, 8.06, 25.14], [1.75, 5.87, 23.92], [7.22, 6.95, 23.86], [8.58, 5.62, 23.92], [1.51, 3.93, 23.9], [8.32, 8.03, 22.67], [1.68, 5.9, 22.0], [8.16, 8.03, 20.73], [0.65, 4.77, 20.78], [1.95, 3.46, 20.84], [8.19, 6.2, 19.78], [1.96, 5.8, 19.43], [6.13, 5.87, 31.43], [8.33, 3.68, 30.15], [5.04, 4.77, 30.33], [6.4, 3.42, 30.29], [8.07, 1.75, 30.28], [6.14, 5.87, 29.03], [8.33, 3.68, 28.27], [6.14, 5.87, 27.09], [7.23, 2.58, 27.06], [8.58, 1.24, 27.08], [5.88, 3.93, 27.07], [8.33, 3.68, 25.83], [6.14, 5.87, 25.14], [8.33, 3.68, 23.93], [5.05, 4.77, 23.86], [6.39, 3.43, 23.92], [8.08, 1.74, 23.87], [6.16, 5.84, 22.63], [8.28, 3.76, 22.0], [6.22, 6.17, 20.55], [7.21, 2.63, 20.84], [8.41, 1.2, 20.9], [5.94, 4.13, 20.4], [8.47, 3.46, 19.48]], "largest_force_eV_per_A": 0.064}, "notes_on_the_results": {"warnings": ["The joined cell has rearranged, moving an atom of Al in TiAlN₂ by 1.4 Å, and another search could end elsewhere.", "The crystals have begun to react or mix, and the values include that. These atoms have lost at least half of their shortest bonds to their own crystal, and are bonded to the other: 2 Al of TiAlN₂ (from N to O)."]}, "run_times": ["structure search with the learned potential PET-MAD and D3 (204 atoms): 470 s on 16 vCPUs (AMD EPYC).", "r²SCAN+rVV10 relaxation of a slab in our DFT code, 5 runs (96 to 204 atoms): 33 to 711 s each on 16 vCPUs (AMD EPYC, Intel Xeon).", "r²SCAN+rVV10 single point of a slab in our DFT code, 5 runs (96 to 204 atoms): 24 to 329 s each on 16 vCPUs (AMD EPYC, Intel Xeon)."]}